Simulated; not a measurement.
{"formula": "RbUOsO6", "space_group": "Imma", "property": "relaxed structure and formation energy", "method": {"name": "r²SCAN", "program": "dft", "known_error": "On compounds of Pa to Cm in our tests, with or without rVV10, it missed over 50 measured formation enthalpies by 0.07 to 0.08 eV per atom and 147 volumes by 2.2% on average. Its competing phases and elements may have used any of our builds. Put on one zero, their energies agreed within 0.13 meV per atom in nine of ten, but about one magnetic run in fifty ended in another state."}, "notes": ["A learned potential took the relaxation's first steps, and DFT finished it. No distortion of lower symmetry was looked for, except any that an order of spins or orbitals brings, so the crystal may be unstable against one.", "The values with spin–orbit coupling rest on a further run, with no atom moved and the spins started along c. All the others leave it out. With Pa to Cm we haven't tested the coupling's effect on the formation energy against measurement, and it can differ much between functionals and between programs.", "The hull is built from a list of measured and predicted phases of these elements, in the same method. Most of those were relaxed by a learned potential and then loosely by DFT, which in a few left the potential's cell as it was.", "In our tests the cohesive energies of 22 transition metals missed by 0.4 eV per atom on average, and a compound carries its elements' errors in proportion.", "In our tests the cohesive energies of Th to Cm missed by up to 1 eV per atom.", "A label such as O1 counts that element's sites, in the structure's order.", "The formation energy is relative to bcc Rb, α-U, hcp Os and O₂ molecules.", "Our list of phases has no other structure of this formula, so none was compared.", "Uranium has no stable isotope, so this crystal is radioactive.", "Its two gaps alone don't show whether spin–orbit coupling has inverted the bands.", "With spin–orbit coupling a gap in r²SCAN is usually too narrow, unless the bands are inverted, so it needn't be nearer the real one than the gap without.", "The magnetic orders were compared without spin–orbit coupling, which is strong on Os, and can change which is lowest.", "r²SCAN can choose the wrong magnetic order, or give one to a crystal that really has none."], "caution": "Some of these results are doubtful; see the notes after them.", "structure": {"cell": {"a": 7.28, "b": 7.826, "c": 10.552}, "sites": [["Rb", "4e", 0, 0.25, 0.595], ["U", "4a", 0, 0, 0], ["Os", "4c", 0.25, 0.25, 0.25], ["O", "4e", 0, 0.25, 0.2934], ["O", "4e", 0, 0.25, 0.9225], ["O", "16j", 0.2063, 0.0736, 0.1229]], "relaxed_in": "r²SCAN", "before_relaxation": {"source": "a calculated one from the Alexandria database", "space_group": "Imma", "cell": {"a": 7.299, "b": 7.88, "c": 10.717}, "sites": [["Rb", "4e", 0, 0.25, 0.6122], ["U", "4a", 0, 0, 0], ["Os", "4c", 0.25, 0.25, 0.25], ["O", "4e", 0, 0.25, 0.2871], ["O", "4e", 0, 0.25, 0.9229], ["O", "16j", 0.2069, 0.073, 0.1225]]}}, "values": {"formation_energy_eV_per_atom": -2.288, "energy_above_hull_meV_per_atom": 8, "cohesive_energy_eV_per_atom": 5.77, "band_gap_eV": 0.55, "gap_is_direct": false, "least_direct_gap_eV": 0.59, "density_g_per_cm3": 6.74, "volume_Å3_per_atom": 16.7, "magnetic_order": "antiferromagnetic", "kind_of_order_is_decided_in_this_method": true, "net_moment_μB_per_formula_unit": 0.0, "formation_energy_with_spin_orbit_eV_per_atom": -2.321, "band_gap_with_spin_orbit_eV": 0.34, "dimensions_of_bonding": 3, "is_polar": false, "nearest_neighbours_Å": {"Os–O": 1.88, "U–O": 2.07, "Rb–O": 3.18}, "neighbours": {"Rb": "12 O at 3.18 to 3.64 Å [6 more O at 4.09 to 4.19 Å]", "U": "6 O (4 at 2.07 and 2 at 2.12 Å) [UO₆ octahedron, angles 87 to 93°]", "Os": "6 O (2 at 1.88 and 4 at 1.95 Å) [OsO₆ octahedron]", "O1": "2 Os at 1.88 Å (152° apart) and 1 Rb at 3.18 Å", "O2": "2 U at 2.12 Å (135° apart) and 3 Rb (1 at 3.46 and 2 at 3.64 Å)", "O3": "1 Os at 1.95 Å, 1 U at 2.07 Å and 2 Rb at 3.33 and 3.43 Å"}, "shortest_distances_of_other_pairs_Å": {"Os–Os": 3.64, "U–Os": 3.75, "U–U": 3.91}, "lowest_mixture_of_other_formulas": [{"formula": "Rb2U2O7", "space_group": "Imma", "share_of_atoms": 0.611, "formation_energy_eV_per_atom": -3.064, "structure_is_by_analogy": true}, {"formula": "Os2O5", "space_group": "C2/c", "share_of_atoms": 0.389, "formation_energy_eV_per_atom": -1.088, "structure_is_from": "OQMD"}], "energy_above_that_mixture_meV_per_atom": 8}, "notes_on_the_results": {"notes": ["Through its 6 O, U shares corners with 2 U (U–O–U 135°) and 4 Os. Through its 6 O, Os shares corners with 4 U and 2 Os (Os–O–Os 152°). That count leaves out Rb.", "The Rb₂U₂O₇ in the mixture lies 12 meV per atom below a measured form, which is in space group P2_1/c (COD 1529012).", "The band gap is indirect, from a point near k = (0.43, 0.04, 0.14) to the zone-boundary point k = (0, 0, 1). The least direct gap lies at the zone-boundary point k = (0.5, 0, 0.5). Here k is in the reciprocal axes of the conventional cell.", "Without a U, the gap in r²SCAN of a compound with moments on an open d shell can be several times too narrow."]}, "run_times": {"relaxation_and_ground_state": ["The learned potential PET-OMat, first guess at the structure, which DFT may not use (18 atoms): 9 s on 4 vCPUs (Intel Xeon).", "r²SCAN single point, 4 runs (18 atoms): from 17 s (5×5×5 k-mesh, light settings) to 31 s (45 k-points, spin-polarised) on 4 vCPUs (Intel Xeon), summing to 1.7 min.", "r²SCAN single point, 21 runs (spin-polarised): from 5 s (18 atoms, 108 k-points, light settings) to 73 s (36 atoms, 72 k-points) on 16 vCPUs, summing to 9.8 min.", "r²SCAN relaxation, 9 runs (spin-polarised): from 48 s (18 atoms, 5×5×5 k-mesh, 6 steps) to 6.3 min (36 atoms, 72 k-points, 12 steps) on 16 vCPUs, summing to 25 min.", "r²SCAN single point with band energies, 4 runs (18 atoms, spin-polarised): from 8 s (48 k-points, bands at 13 k-points) to 27 s (5×5×5 k-mesh, bands at 15 k-points) on 16 vCPUs, summing to 66 s.", "r²SCAN+SOC single point with band energies, 2 runs (18 atoms, 48 k-points): 43 s (bands at 13 k-points) and 74 s (with a search for the band edges over many further k-points) on 16 vCPUs (Intel Xeon).", "Together these used 10 vCPU-hours."]}}